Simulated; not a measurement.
{"formula": "Tl2CuRhF6", "space_group": "Fm-3m", "property": "refractive index and optical absorption", "method": {"name": "r²SCAN by independent particles, moved to HSE06's gap, without excitons, local fields, phonons or spin–orbit coupling", "program": "dft"}, "notes": ["The onsets share the error of HSE06's gap. In our tests on 13 compounds of Ru, Rh or Os without moments, to which it gave under 2.3 eV, HSE06's gap was always wider than the measured one, by 0.35 eV on average.", "In our tests on five halides of Tl or Pb, HSE06's gap with the coupling was 0.4 to 1.0 eV narrower than the measured one.", "The remaining notes are on the crystal's structure and ground state.", "r²SCAN puts Cu's and Ag's filled d levels too high, so such a compound's gap is typically 1 to 2 eV too narrow, and can close."], "caution": "Some of these results are doubtful; see the notes after them.", "values": {"refractive_index_at_long_wavelengths": 2.63, "electronic_permittivity": 6.93, "refractive_index_at_589_nm": 4.96, "abbe_number": null, "onset_of_direct_absorption_at_1_per_μm_eV": 1.74, "onset_above_band_gap_eV": 0.3, "onset_of_direct_absorption_at_10_per_μm_eV": 1.83, "direct_absorption_at_589_nm_per_μm": 46, "efficiency_of_an_ideal_solar_cell_0.5_μm_thick_by_direct_absorption_percent": 21.9}, "structure": {"cell": {"a": 8.33}, "sites": [["Tl", "8c", 0.25, 0.25, 0.25], ["Cu", "4a", 0, 0, 0], ["Rh", "4b", 0.5, 0.5, 0.5], ["F", "24e", 0.2543, 0, 0]], "relaxed_in": "r²SCAN", "starting_structure": "a calculated one from the Open Quantum Materials Database"}, "ground_state": {"method": "r²SCAN", "program": "dft", "energy_above_hull_meV_per_atom": 41, "magnetic_order": "none"}, "notes_on_the_results": {"notes": ["The shift to HSE06's gap, of 0.90 eV, is probably set by d or f levels. It would then be false for the other transitions, and this spectrum far from the real one.", "Every transition is moved up by 0.90 eV, which makes the least direct gap 1.74 eV, as in HSE06. The band gap in HSE06 is 1.45 eV, and without phonons nothing is absorbed between the two.", "The transition across r²SCAN's least direct gap, at X, is forbidden or nearly so: its Kane energy 2|p|²/m is under 0.01 eV. No transition at that point up to 3.0 eV higher has a mean Kane energy of 1 eV. But absorption is strong just above that gap, so the transition across the least direct gap doesn't describe the edge.", "Up to 9 eV, the mean ε₂, smoothed by 0.1 eV, has peaks of 23 at 2.2 eV, 0.42 at 4.3 eV and 5.7 at 7.6 eV.", "Light of 589 nm lies above the direct gap, so the index there is the real part of a complex one, which we haven't tested and which can change fast with the wavelength. The index doesn't rise from 656 nm to 486, where it is 4.33 and 1.26, so it has no Abbe number.", "Sunlight (AM1.5G) offers 31.0 mA/cm² above the band gap of 1.45 eV, of which a film 500 nm thick on a mirror, with no reflection at its front, absorbs 20.9 by direct transitions. With only the radiative loss of a perfect absorber with that gap, a film's efficiency would be 21.9%. That is as uncertain as the absorption near the edge.", "The shift exceeds the gap that it corrects, so the strength of the absorption near the edge is uncertain. If p, d or f levels of Tl form a band edge, spin–orbit coupling mixes them, which can brighten a weak or forbidden transition, though not one that parity forbids."], "on_the_method": {"known_error": "In our test on pyrite, in which so large a shift was set by d levels, this method put the edge of absorption over 1 eV too high."}}, "run_times": {"this_property": ["HSE06 single point with band energies (10 atoms, 5×5×5 k-mesh, bands at 5 k-points): 19 s on 16 vCPUs (Intel Xeon).", "r²SCAN single point with independent-particle optics (10 atoms, 6×6×6 k-mesh, 89 bands, k·p interpolation between the k-points): 28 s on 4 vCPUs (Intel Xeon).", "r²SCAN single point with independent-particle optics (10 atoms, 6×6×6 k-mesh, 1 k-point for the optics, 19 empty bands): 7 s on 4 vCPUs (Intel Xeon).", "Together these used 7.4 vCPU-minutes."]}}